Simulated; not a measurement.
{"step": "Ru(acac)2* + O* → Ru(CH3C(O)CHC(CH2)O)(acac)* + OH*", "abbreviations": {"acac": "acetylacetonate, C5H7O2"}, "face": "Ru(10-11)", "about": "Part of a network of reactions for the thermal atomic layer deposition of Ru on itself. The slab was cut from the crystal at rev-vdW-DF2's lattice (a = 2.711, c = 4.276 Å), and is 6.5 Å thick, with its lowest 50% of atoms held. In rev-vdW-DF2 its surface energy is 10% above that of the lowest face that was tried, (0001). In rev-vdW-DF2's tests of this slab with Cl, CO and an adatom, a finer k-mesh than the energies' moved an energy of adsorption by up to 0.02 eV (1.0%), a wider cell (where the site was the same) by 0.008 eV (0.4%), and more held layers by 0.09 eV (4.8%), where the percentages are of those energies' mean size.", "method": "Plane-wave PAW DFT in our DFT code. rev-vdW-DF2 made the structures and vibrations, from starts that learned potentials proposed, and r²SCAN+rVV10, optB88-vdW and RPBE are single points on those structures. optB88-vdW is close kin to rev-vdW-DF2, so their agreement shows little, and RPBE has no dispersion, so it binds large fragments too weakly. A star marks what is adsorbed. Each fragment is alone in its cell on a clean face, where a film that grows is crowded and rough. Energies are electronic, with no zero-point energy unless they say so. The slab is Ru96, with its lowest 48 atoms held, in a cell of 1.59 nm² by 25 Å, with a dipole correction. Its k-mesh is 2×2 shifted for structures and 2×2 shifted for energies, which are extrapolated from a Gaussian smearing of 0.2 eV. Each energy had a search for lower electronic states. rev-vdW-DF2's also tested for a magnet, and the other methods have spin only where it found one. Wavenumbers are with the slab held still, so by the reduced mass the stretch of a bond to one of its atoms is too low, by up to about half where that atom is much the lighter. Reactants and products are each at their lowest found, and apart, from runs that aren't among those timed here. Atoms count as bonded within 1.22 times the sum of their covalent radii plus 0.1 Å, and hollows of different stacking aren't told apart.", "search": "The learned potential PET-MAD began 18 scans and 40 guesses with the bonds half made, and refined the lowest, which it also tried at 24 other places. Another learned potential climbed from 32 copies of the lowest tops. DFT tried 4 of the lowest paths, and a lower one may exist. Moves between sites and conformers are taken to be faster than the step. One calculator jumped between all these structures, which is the likely cause of any warning on its trajectory's energy.", "known_errors": ["Against 15 barriers of small molecules on Ru, Rh, Ir and NiAl, derived from measurements (three are those of functionals that match molecular beams, one of them RPBE), the mean absolute error was 0.41 eV (46% of the mean size) in rev-vdW-DF2, 0.50 (55%) in r²SCAN+rVV10, 0.35 (39%) in optB88-vdW and 0.16 (18%) in RPBE. On average rev-vdW-DF2 put the 7 from the gas 0.56 eV (77%) too low, the 5 splittings on the surface 0.29 eV (31%) too low and the 3 recombinations 0.28 eV (22%) too high. In rev-vdW-DF2, 29 differences between them of over 0.2 eV (0.87 on average) were 58% off, and 86% had the right sign. So rev-vdW-DF2 missed our pass mark (0.2 eV and 25%, with differences under 50% off and 85% right in sign). RPBE met it. Trends between faces are barely tested. No measured case had a halogen, a precursor or a large ligand, or was on Mo or a silicide.", "In all 26 whole reactions that were checked against tabulated enthalpies (of metal halides, carbonyls and RuO₄), all four methods put the way from the gaseous precursor to the film too far uphill, by a mean 1.6 to 1.9 eV a molecule (47% to 57% of the mean size). Their spread doesn't show this error, and how it's shared among the steps is unknown.", "A random 162 steps were searched again on PET-MAD alone, about three times as hard and from another seed. In rev-vdW-DF2 its top was over 0.1 eV lower (about 14% of a typical barrier) in 24, and that much higher in 11. Only 10 of the lower ones were converged saddles that lead to the products, and those were at most 0.5 eV lower.", "As a test of the program alone, VASP made r²SCAN+rVV10 single points on the same structures for 1099 steps of smaller fragments without spin. Its barriers differed from our DFT code's by a mean 0.004 eV (0.6% of their mean size), and by at most 0.03."], "outcome": "The top is a saddle that was converged on DFT's forces, with a negative curvature along its mode. DFT relaxations from its two sides gave the structures before and after it. Those could stop at 0.05 eV/Å, so either may be a shelf and no true minimum.", "top_above_the_reactants_eV": {"rev-vdW-DF2": 1.12, "r²SCAN+rVV10": 1.05, "optB88-vdW": 1.04, "RPBE": 1.28, "range": "0.24 eV, 21% of their mean size (0.08 eV without RPBE)"}, "reaction_energy_eV": {"rev-vdW-DF2": -0.13, "r²SCAN+rVV10": -0.34, "optB88-vdW": -0.12, "RPBE": 0.21, "range": "0.55 eV, 275% of their mean size (0.22 eV without RPBE)", "signs": "differ, but only by RPBE's"}, "rates": {"about": "By transition-state theory, at kT/h over the highest in free energy of the top and the two sides, with no tunnelling, diffusion or count of equivalent paths. Where two fragments meet, a constant is per site, and is to be multiplied by both coverages. The adsorbate's atoms vibrate harmonically on a rigid slab, with imaginary modes and those under 50 cm⁻¹ raised to that, which understates the entropy of what is loosely bound.", "°C": [200, 300, 400], "forward": {"rev-vdW-DF2_zero_point_change_to_the_top_eV": -0.11, "rev-vdW-DF2_prefactor_over_the_top_at_300_°C_per_s": "8.7e+11", "log10_rate_constant_per_s": {"rev-vdW-DF2": [1.2, 3.1, 4.4], "r²SCAN+rVV10": [1.8, 3.6, 4.9], "optB88-vdW": [2.0, 3.7, 5.0], "RPBE": [-0.6, 1.6, 3.2], "range": [2.6, 2.1, 1.8], "range_without_RPBE": [0.8, 0.6, 0.6]}}, "backward": {"rev-vdW-DF2_zero_point_change_to_the_top_eV": -0.11, "rev-vdW-DF2_prefactor_over_the_top_at_300_°C_per_s": "6.5e+12", "log10_rate_constant_per_s": {"rev-vdW-DF2": [0.7, 2.8, 4.3], "r²SCAN+rVV10": [-0.9, 1.5, 3.2], "optB88-vdW": [1.6, 3.5, 4.9], "RPBE": [2.5, 4.3, 5.6], "range": [3.4, 2.8, 2.4], "range_without_RPBE": [2.5, 2.0, 1.7]}}}, "in_rev-vdW-DF2": {"apart": {"Ru(acac)2*": "Ru to 4 Ru; C to 1 Ru (×5); O to 1 Ru (×3)", "O*": "O to 3 Ru", "Ru(CH3C(O)CHC(CH2)O)(acac)*": "Ru to 3 Ru; C to 1 Ru (×6); O to 1 Ru (×4)", "OH*": "O to 3 Ru"}, "along_the_path": {"before": {"eV_against_the_top_on_the_structures_mesh": -0.96, "parting_C11–H14_Å": 1.09, "forming_H14–O30_Å": 2.41, "bonded": "Ru to 3 Ru; C to 1 Ru (×4); O to 1 Ru (×4); C to 2 Ru; O to 3 Ru"}, "top": {"eV_against_the_top_on_the_structures_mesh": 0.0, "parting_C11–H14_Å": 1.48, "forming_H14–O30_Å": 1.17, "bonded": "Ru to 3 Ru; C to 1 Ru (×4); O to 1 Ru (×4); C to 2 Ru; O to 2 Ru"}, "after": {"eV_against_the_top_on_the_structures_mesh": -0.17, "parting_C11–H14_Å": 2.06, "forming_H14–O30_Å": 1.0, "bonded": "Ru to 3 Ru; C to 1 Ru (×4); O to 1 Ru (×4); C to 2 Ru; O to 2 Ru"}}, "at_the_top": {"bonds_to_the_slab_Å": {"Ru1–Ru(s)": [2.51, 2.55, 2.9], "C6–Ru(s)": [2.33], "O7–Ru(s)": [2.16], "C8–Ru(s)": [2.23], "O15–Ru(s)": [2.14], "C20–Ru(s)": [2.19], "O21–Ru(s)": [2.18], "C22–Ru(s)": [2.35, 2.52], "C24–Ru(s)": [2.24], "O29–Ru(s)": [2.2], "O30–Ru(s)": [2.06, 2.06]}, "own_bonds_Å": {"C2–C6": 1.51, "Ru1–O7": 2.06, "C6–O7": 1.38, "C6–C8": 1.44, "C8–C10": 1.44, "C10–C11": 1.41, "Ru1–O15": 2.07, "C10–O15": 1.35, "C16–C20": 1.51, "Ru1–O21": 2.06, "C20–O21": 1.39, "C20–C22": 1.46, "C22–C24": 1.48, "C24–C25": 1.52, "Ru1–O29": 2.06, "C24–O29": 1.37, "H14–O30": 1.17}, "bader_charge_e": -1.91, "bader_charges_e": {"Ru1": 0.92, "C2": 0.02, "C6": 0.45, "O7": -1.02, "C8": -0.12, "C10": 0.58, "C11": -0.15, "O15": -1.06, "C16": 0.03, "C20": 0.41, "O21": -1.01, "C22": -0.17, "C24": 0.42, "C25": 0.03, "O29": -1.01, "O30": -0.98}, "work_function_eV": {"clean": 5.2, "with_it": 4.21}, "d_band_centre_of_the_bonded_atoms_when_clean_eV": -1.38, "largest_move_of_a_slab_atom_Å": 0.19, "wavenumbers_cm-1": "1176i 73 88 94 111 136 158 161 171 182 203 222 230 241 243 247 250 256 266 277 281 289 293 310 328 335 376 392 400 437 444 462 494 536 538 544 579 614 635 647 676 757 795 822 841 879 897 920 939 965 991 993 994 1004 1007 1060 1102 1133 1180 1189 1190 1228 1246 1282 1313 1343 1347 1347 1364 1384 1384 1407 1416 1421 1423 1424 1499 2827 2845 2903 2921 2923 2994 2997 3012 3023 3026 3032 3051 3110", "structure_Å": "Ru1 0.00 0.00 1.88; C2 2.42 3.50 2.70; H3 1.90 4.28 2.12; H4 1.96 3.50 3.71; H5 3.48 3.76 2.78; C6 2.21 2.13 2.10; O7 0.87 1.87 1.92; C8 3.20 1.12 2.36; H9 4.12 1.49 2.81; C10 2.99 -0.29 2.57; C11 3.99 -1.10 3.14; H12 4.64 -0.61 3.86; H13 3.71 -2.13 3.37; H14 5.10 -1.19 2.18; O15 1.85 -0.88 2.17; C16 -2.37 -3.49 2.74; H17 -2.11 -3.30 3.80; H18 -3.42 -3.81 2.68; H19 -1.73 -4.33 2.40; C20 -2.11 -2.24 1.92; O21 -0.76 -1.92 1.98; C22 -3.18 -1.25 1.85; H23 -4.10 -1.64 2.30; C24 -3.08 0.22 2.01; C25 -3.99 0.83 3.06; H26 -5.02 0.47 2.94; H27 -3.63 0.54 4.07; H28 -3.99 1.92 2.98; O29 -1.87 0.86 1.96; O30 6.02 -1.18 1.44; Ru(s) -0.97 -0.21 -0.43; Ru(s) 0.73 1.86 -0.23; Ru(s) 1.62 -0.71 0.04; Ru(s) 3.37 1.52 0.17; Ru(s) -2.71 -2.32 -0.19; Ru(s) -0.13 -2.72 0.06; Ru(s) -4.78 -0.59 0.04; Ru(s) -2.96 1.47 0.16; Ru(s) 5.36 -0.24 -0.27; Ru(s) 6.19 -2.69 0.04"}}, "notes": ["Whatever has over nine atoms other than H is in a wider cell than the rest. Each energy is taken against its own cell's clean slab."], "run_times": ["a search for a fragment's poses with the learned potential PET-MAD (125 atoms): 1,659 s on 16 vCPUs (Intel Xeon).", "a search for a step's saddles with the learned potential PET-MAD (126 atoms): 2,350 s on 16 vCPUs (Intel Xeon).", "rev-vdW-DF2 search for a saddle and its ends in our DFT code, with the learned potential PET-MAD choosing the steps, 2 runs (126 atoms): 1,215 to 3,351 s each on 16 vCPUs (AMD EPYC, Intel Xeon).", "rev-vdW-DF2 relaxation of a slab in our DFT code (96 atoms): 107 s on 16 vCPUs (Intel Xeon).", "rev-vdW-DF2 single point on a slab in our DFT code, with a search for lower electronic states, 3 runs (96 to 126 atoms): 45 to 596 s each on 16 vCPUs (AMD EPYC, Intel Xeon).", "r²SCAN+rVV10 single point on a slab in our DFT code, with a search for lower electronic states, 2 runs (96 to 126 atoms): 240 to 422 s each on 16 vCPUs (AMD EPYC, Intel Xeon).", "optB88-vdW single point on a slab in our DFT code, with a search for lower electronic states, 2 runs (96 to 126 atoms): 58 to 94 s each on 16 vCPUs (AMD EPYC).", "RPBE single point on a slab in our DFT code, with a search for lower electronic states, 2 runs (96 to 126 atoms): 39 to 151 s each on 16 vCPUs (AMD EPYC, Intel Xeon).", "searches for saddles and their ends with a learned potential, and not DFT (126 atoms): 17 s on one shared H100.", "rev-vdW-DF2 force constants of an adsorbate by finite differences in our DFT code, 5 runs (126 atoms): 1,390 to 2,476 s each on 16 vCPUs (AMD EPYC, Intel Xeon)."]}